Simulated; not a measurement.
{"formula": "Hf3IrZn2", "space_group": "P-3m1", "property": "Bader charges", "method": {"name": "r²SCAN, with Bader's analysis of the density", "program": "our DFT code", "known_error": "In our tests on over 100 crystals, our DFT code's and VASP's mean charges of an element differed by 0.01 e in the median, and by about 0.3 e at most, in perchlorates, where our DFT code's match a calculation with all the electrons."}, "notes": ["Sites are numbered by element in the order of the structure's list, and are given only where an element's atoms differ by 0.05 e or more.", "A Bader charge is not an oxidation state: in a salt it's usually smaller, and in an alloy it also counts how the atoms share the space.", "Our own script averages the atoms' charges, and gives any maximum of the density on a bond between two like atoms of a non-metal or metalloid to those atoms.", "Electrons between the atoms, as in an electride, count as an atom's unless the density has a maximum there.", "The values leave out spin–orbit coupling."], "structure": {"cell": {"a": 4.635, "c": 5.666}, "sites": [["Hf", "1a", 0, 0, 0], ["Hf", "2d", "1/3", "2/3", 0.333], ["Ir", "1b", 0, 0, 0.5], ["Zn", "2d", "1/3", "2/3", 0.8357]], "relaxed_in": "r²SCAN", "starting_structure": "a calculated one from the Alexandria database"}, "values": {"mean_charges_e": {"Hf": 1.4, "Ir": -2.49, "Zn": -0.85}, "charges_of_unlike_sites_e": {"Hf1": 1.3, "Hf2": 1.45}, "mean_basin_volumes_Å3": {"Hf": 14.7, "Ir": 26.5, "Zn": 17.4}}, "ground_state": {"method": "r²SCAN", "program": "our DFT code", "energy_above_hull_meV_per_atom": 86, "magnetic_order": "none"}, "run_times": {"this_property": ["Our DFT code, r²SCAN single point with Bader charges (6 atoms, 972 k-points): 31 s on 4 vCPUs (AMD EPYC)."]}}